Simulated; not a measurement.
{"property": "capture of carriers at a defect's level", "host": "α-quartz SiO₂", "formula": "SiO2", "space_group": "P3_221", "defect": "Ge on a site of Si next to a vacancy of O", "symbol": "Ge_Si–v_O", "level": "(0/-1)", "series": ["Capture at the levels of Ge_Si–v_O in α-quartz SiO₂", "Capture at the (0/-1) level of Ge_Si in α-quartz SiO₂, alone and with a neighbouring defect", "Capture at the (0/-1) level of v_O in α-quartz SiO₂, alone and with a neighbouring defect"], "method": "Every value is calculated by DFT, and not measured, in our plane-wave PAW DFT code. Each is under its method's name: the screened hybrid HSE06; DD-r²SCAN, which is r²SCAN with a share of 1/ε∞ = 0.417 of unscreened exact exchange; the middle-range hybrid HISS; or plain r²SCAN, whose gap is too narrow. The cell has 144 sites, on r²SCAN's lattice, with one mean-value k-point and smooth cutoffs centred on 510 eV (HSE06 and HISS) and 540 eV (DD-r²SCAN and r²SCAN). Each charge's start came from a search of many sites, shapes and spins in r²SCAN and HSE06, on an earlier build. HSE06 relaxed those starts. To find two states that a downhill path joins, one charge's structure is then given the other charge and relaxed. Each method relaxed both states at those spins, and followed each along the line through the minima, with closed shells kept unpolarised. Lower electronic states were searched for at both minima's structures, and not at the other points. The points take a looser SCF tolerance than the default, which moved a test's energy by under 0.2 meV. Where the carrier leaves its orbital on the defect, the difference of the two curves is extended as a straight line. Levels have Kumagai and Oba's correction (Phys. Rev. B 89, 195205), and count from that method's own band edges. The ions beyond the cell are added, as a second vibration that a point charge displaces, to the relaxation energies, Huang–Rhys factors, light, barriers and cross-sections. Cross-sections follow Alkauskas, Yan and Van de Walle (Phys. Rev. B 90, 075202), on each method's anharmonic curves. All take HSE06's electron–phonon coupling with the bands within 26 meV of the edge, uncorrected for the cell's charge, and a point charge's Sommerfeld factor at HSE06's harmonic mean mass. That analysis is by our own code. There is no spin–orbit coupling, dispersion term, vibrational entropy or narrowing of the gap by vibrations.", "lab_check": {"result": "This kind missed most of the marks that were set before it was compared with measurements. Only its levels passed. The figures are HSE06's, mostly for Si, Ge and GaN, and no gate oxide or silicon nitride was checked.", "levels": "Passed in HSE06 and DD-r²SCAN, and missed in the other two. 55 of 57 were found, and missed by 0.13 eV on average (10% of the gap), and by up to 0.67. DD-r²SCAN's missed by 0.13, HISS's by 0.18 and r²SCAN's by 0.28. Differences within a host missed by 0.14 eV, which is 90% of their mean size, though those over 0.2 eV had the right sign in 93% of pairs. The only three in oxides (Ga₂O₃ and ZnO) were all about 0.4 eV too shallow (34 to 71% of their depth). HSE06's gaps of GaN and AlN are 8% too narrow, and the other hybrids' 5 to 16% too wide. Oxides' gaps may be further off.", "relaxation_energies": "Missed. 20 were too large by 0.17 eV on average (53% of the measured mean), as an offset and not a factor, and the other hybrids' were larger still. In GaN about 0.07 eV of that comes from how the measured ones are defined. Changes within a host were good to 28%, and those over 0.1 eV had the right sign in 96% of pairs. Ten phonon energies were 37% too low, largely as they leave out the ions beyond the cell.", "light": "Missed. All 16 energies were too low, by 0.45 eV on average (17%; DD-r²SCAN's missed by 12% and HISS's by 11%) and by up to 1.3 in ZnO, though changes over 0.2 eV within a host all had the right sign. Ten widths in GaN were within 11% on average, but their order was unreliable.", "cross_sections": "Missed badly. 30 of 44 got a value. The 16 that release under three times their relaxation energy were off by a median factor of 10, and by up to 10⁵. The other 14 were off by a median factor of about 6,000, and by up to 10¹⁰ or more, nearly all too low, as were all 7 at attractive centres.", "barriers": "Missed. The cross-sections' own had a value for only 11, which missed by 0.02 eV on average, or as much as their size. Of the 16 classical barriers on the curves, 8 were under 0.1 eV, and the rest were 0.12 to 2.3 eV. So a high barrier or a small cross-section here doesn't show that the real capture is slow."}, "known_error": "A random sample, of 69 levels of 25 defects, was repeated in HSE06 in a cell about twice as large, at one k-point. In gaps over 2 eV the levels moved by 0.3% of the gap on average, the relaxation energies by 1.5% of their mean and the barriers by 5% of theirs. In narrower gaps those were 1.3%, 7% and 27%, the last mostly in a few cases. Cross-sections typically moved under twofold, but at worst by over 10⁵ (in Ge). By the later, fuller set of those repeats, about one in nine distances between the minima, and one in seven Huang–Rhys factors, moved by 10% or more. Searching 26 crossings in all coordinates changed their barriers by about 20% of their mean, and lowered 5 by over 0.1 eV. In a small cell, VASP's HSE06 repeated 172 sums of the two relaxation energies to 0.3% of their mean in the wider gaps, and to 0.5% in the narrower. In one more it ended in another electronic state, and was 55% higher. A barrier that rests on an extended curve is rough. Searching 61 defects again, with three times the random moves, found a lower state at 7 of their 183 stable charges (4%).", "definitions": "Q is the mass-weighted distance along the straight line from the higher charge's minimum (x = 0) to the lower's (x = 1). A charge's relaxation energy is its energy at the other's structure above its own minimum. Its phonon energy is from the cell's curvature along Q about that minimum, and its Huang–Rhys factor counts the phonons in its relaxation. A barrier on the curves is the least classical energy at which the two states meet, with the carrier at its band's edge. Tunnelling or a crossing off the line can make a real activation energy far lower, and a repulsive centre's field adds to it. Marcus's is (released − λ)²/4λ, for the mean relaxation energy λ, where the two are within twofold. A capture is inverted if it releases more than the final charge's relaxation energy. Light's energies are vertical ones, between the level and that band's edge. They're given where they lie in the gap and both charges keep the carrier on the defect, and don't show that it glows. A width is at half height, for a Gaussian. It takes one vibration along the line for all those in the cell, and so is narrower than they would give wherever soft and stiff ones both take part. A cross-section is for direct capture by many phonons alone, into one final structure, and is the coefficient over √(3kT/m), with the density-of-states mass. It leaves out capture through excited or hydrogen-like states, other vibrations, Auger capture and light, so a real one can be far larger. The carrier is taken to be in its band, though many oxides trap holes by themselves. A host's atom between the sites, with an empty site beside it, has sometimes just swung aside by about 1 Å, with its bonds whole. A small v is a vacancy.", "notes_with_values_in_HSE06_unless_they_name_another_method": ["Some of these results are doubtful; see the notes after them."], "band_gap_eV": {"HSE06": 7.82, "DD-r²SCAN": 10.58, "HISS": 8.97, "r²SCAN": 6.61}, "level_above_valence_band_eV": {"HSE06": 6.92, "DD-r²SCAN": 8.78, "HISS": 7.83, "r²SCAN": 5.91}, "distance_between_the_minima_u½Å": {"HSE06": 5.9, "DD-r²SCAN": 6.03, "HISS": 6.01, "r²SCAN": 5.92}, "longest_move_of_an_atom_Å": {"HSE06": 0.51, "DD-r²SCAN": 0.5, "HISS": 0.5, "r²SCAN": 0.5}, "part_of_each_relaxation_energy_from_ions_beyond_the_cell_eV": 0.33, "states": [{"charge": 0, "net_spin_μB": 0, "structure_in_HSE06": "One Ge lies 0.35 Å from a 4-fold site of Si, with 3 O at 1.76 Å and 1 Si at 2.46 Å. A 2-fold site of O is empty, 1.27 Å from the Ge.", "relaxation_energy_eV": {"HSE06": 1.98, "DD-r²SCAN": 2.14, "HISS": 2.12, "r²SCAN": 1.91}, "phonon_energy_meV": {"HSE06": 21, "DD-r²SCAN": 21, "HISS": 21, "r²SCAN": 20}, "Huang_Rhys_factor": {"HSE06": 82.0, "DD-r²SCAN": 88.0, "HISS": 87.0, "r²SCAN": 80.0}}, {"charge": -1, "net_spin_μB": 1, "structure_in_HSE06": "One Ge lies 0.50 Å from a 4-fold site of Si, with 3 O at 1.84 to 1.87 Å and 1 Si at 2.62 Å. A 2-fold site of O is empty, 1.18 Å from the Ge.", "relaxation_is_a_rough_one_from_an_extended_curve_in": "HSE06, DD-r²SCAN, HISS and r²SCAN", "relaxation_energy_eV": {"HSE06": 2.13, "DD-r²SCAN": 2.29, "HISS": 2.2, "r²SCAN": 1.99}, "phonon_energy_meV": {"HSE06": 23, "DD-r²SCAN": 23, "HISS": 23, "r²SCAN": 22}, "Huang_Rhys_factor": {"HSE06": 82.0, "DD-r²SCAN": 87.0, "HISS": 84.0, "r²SCAN": 78.0}}], "electron_capture": {"reaction": "Ge_Si–v_O(0) + e⁻ → Ge_Si–v_O(-1)", "centre": "neutral", "energy_released_eV": {"HSE06": 0.9, "DD-r²SCAN": 1.8, "HISS": 1.14, "r²SCAN": 0.7}, "barrier_rests_on_an_extended_curve_in": "HSE06, DD-r²SCAN and r²SCAN", "barrier_on_the_curves_eV": {"DD-r²SCAN": 0.03}, "Marcus's_barrier_eV": {"HSE06": 0.16, "DD-r²SCAN": 0.02, "HISS": 0.12, "r²SCAN": 0.2}, "absorbed_light_that_frees_the_carrier_eV": {"HSE06": 2.88, "DD-r²SCAN": 3.93, "HISS": 3.26, "r²SCAN": 2.61}, "direct_multiphonon_cross_section_at_300_K_cm²": {"HSE06": 7.5e-18, "DD-r²SCAN": 2.4e-15, "HISS": 3e-17, "r²SCAN": 1.7e-18}, "its_range_among_the_hybrids_in_decades": 2.5, "in_HSE06": {"coupling_eV_per_u½Å": 0.013, "coupling_taken_at": "Ge_Si–v_O(-1)", "Sommerfeld_factor_at_300_K": 1.0, "coefficient_at_300_K_cm³_per_s": 1.3e-10, "cross_section_cm²": {"150 K": 2.3e-19, "450 K": 3.1e-17}, "its_activation_energy_near_300_K_eV": 0.11}}, "hole_capture": {"reaction": "Ge_Si–v_O(-1) + h⁺ → Ge_Si–v_O(0)", "centre": "attractive", "energy_released_eV": {"HSE06": 6.92, "DD-r²SCAN": 8.78, "HISS": 7.83, "r²SCAN": 5.91}, "barrier_on_the_curves_eV": {"HSE06": "over 2.5", "DD-r²SCAN": "over 2.5", "HISS": "over 2.5", "r²SCAN": "over 2.5"}, "Marcus's_barrier_eV": {"HSE06": "over 2.5", "DD-r²SCAN": "over 2.5", "HISS": "over 2.5", "r²SCAN": 2.01}, "emitted_light_eV": {"HSE06": 4.94, "DD-r²SCAN": 6.65, "HISS": 5.71, "r²SCAN": 4.0}, "its_width_at_0_K_eV": {"HSE06": 0.62, "DD-r²SCAN": 0.64, "HISS": 0.63, "r²SCAN": 0.61}, "doubts_on_the_cross_section": "In HSE06 the capture releases over three times its relaxation energy, where one vibration gives far too little, and other routes usually take over. An attractive centre often captures much faster through its hydrogen-like states.", "direct_multiphonon_cross_section_at_300_K_cm²": {"HSE06": "under 1e-24", "DD-r²SCAN": "under 1e-24", "HISS": "under 1e-24", "r²SCAN": "under 1e-24"}, "in_HSE06": {"coupling_eV_per_u½Å": 0.016, "coupling_taken_at": "Ge_Si–v_O(-1)", "Sommerfeld_factor_at_300_K": 63.0}}, "agreement_between_methods": {"the_level_lies": {"in the gap's upper half": "HSE06, DD-r²SCAN, HISS and r²SCAN"}, "the_lower_barrier_on_the_curves_is": {"the electron's": "HSE06, DD-r²SCAN, HISS and r²SCAN"}, "the_electron's_capture_is": {"not inverted": "HSE06, DD-r²SCAN, HISS and r²SCAN"}, "the_hole's_capture_is": {"inverted": "HSE06, DD-r²SCAN, HISS and r²SCAN"}, "range_of_λ_among_the_hybrids_as_percent_of_its_mean": 7}, "atoms_in_HSE06": {"orbital_that_takes_the_carrier": "By Löwdin's projections at x = 0.4 and one k-point, which can make like atoms differ, it has 40% on Ge1 (mostly p), 25% on Si1 (mostly s), 9% on O2 (mostly p) and 5% on O6 (mostly p), and 2% on the half of the atoms that is furthest from the defect.", "bonds_and_near_distances_that_change_most_Å_from_0_to_-1": ["Si1–Ge1 2.457 → 2.620", "O2–Ge1 1.760 → 1.873", "O1–Ge1 1.759 → 1.845", "O3–Ge1 1.765 → 1.844", "Si1–O4 1.600 → 1.645", "Si1–O5 1.613 → 1.655"], "shortest_distances_between_a_vacancy's_neighbours_Å": ["Si–Ge 2.46 → 2.62 (3.06 in the perfect crystal)"], "columns": "atom | place at x = 0, in Å from the defect's middle | move to x = 1, in Å | moments at x = 0 and 1, in μB | Bader charges likewise", "nearest_atoms": ["Ge1 | 0.21 -0.56 0.21 | 0.14 0.21 0.06 | 0.00 0.36 | 1.71 1.54", "Si1 | -0.97 1.01 -1.26 | -0.23 -0.03 -0.10 | 0.00 0.30 | 2.85 2.37", "O1 | 0.35 -1.94 -0.86 | -0.01 0.15 -0.01 | 0.00 0.01 | -1.52 -1.54", "O2 | 1.79 -0.39 0.98 | 0.27 -0.42 -0.08 | 0.00 0.10 | -1.51 -1.55", "O3 | -0.72 -1.22 1.56 | 0.07 0.03 0.02 | 0.00 0.02 | -1.51 -1.54", "O4 | -1.83 2.10 -0.46 | -0.24 0.10 -0.22 | 0.00 0.03 | -1.68 -1.68", "O5 | -0.05 1.73 -2.38 | -0.12 0.01 -0.04 | 0.00 0.02 | -1.68 -1.68", "O6 | -1.98 -0.02 -1.97 | -0.31 0.19 -0.31 | 0.00 0.06 | -1.67 -1.68"]}, "curves_in_HSE06": {"columns": "x | Q in u½Å | the cell's energy in eV above its own minimum, of Ge_Si–v_O(0) | of Ge_Si–v_O(-1). Brackets mark a point that the curve leaves out, as one charge's electrons are changing their state there or before it, and a dash one that wasn't obtained.", "points": ["-1.11 | -6.53 | 2.613 | (4.009)", "-0.83 | -4.92 | 1.419 | (2.836)", "-0.57 | -3.33 | 0.620 | (2.051)", "-0.29 | -1.69 | 0.152 | (1.585)", "0.00 | 0.00 | 0.000 | (1.367)", "0.20 | 1.18 | 0.069 | (1.115)", "0.40 | 2.36 | 0.271 | 0.696", "0.60 | 3.54 | 0.601 | 0.325", "0.80 | 4.72 | 1.060 | 0.084", "1.00 | 5.90 | 1.646 | 0.000", "1.26 | 7.44 | 2.602 | 0.147", "1.53 | 9.00 | 3.788 | 0.602", "1.80 | 10.62 | 5.242 | 1.398", "2.09 | 12.34 | 7.030 | 2.599"]}, "host_crystal": {"primitive_cell_Å": ["4.9192 0.0000 0.0000", "-2.4596 4.2602 0.0000", "0.0000 0.0000 5.4160"], "supercell_matrix": [[-2, 1, 0], [-2, -3, 0], [2, 1, 2]], "nearest_image_Å": 13, "means_over_directions_in_r²SCAN": {"optical_permittivity": 2.4, "static_permittivity": 4.5, "mean_longitudinal_optical_phonon_meV": 124}, "masses_of_one_band_and_valley_in_HSE06": {"electron": {"density_of_states": 0.49, "harmonic_mean": 0.49}, "hole": {"density_of_states": 4.2, "harmonic_mean": 3.0}}}, "notes_on_the_results": {"notes_with_values_in_HSE06_unless_they_name_another_method": ["The search for starts, in HSE06 or r²SCAN, met a state a little under its own lowest Ge_Si–v_O(-1), at this charge or another, in which the host had rearranged further or another defect had formed. That state wasn't taken as a start.", "A level that involves a strongly relaxed state can depend on the cell. "]}, "run_times": ["HSE06 relaxation and search for lower electronic states in our DFT code, 3 runs (143 atoms): 16 to 20 s each on one H100.", "HSE06 in our DFT code: both charges' relaxations, the points of both curves, and the searches for lower electronic states (143 atoms): 121 s on one H100.", "HSE06 relaxation of the perfect supercell, and band edges in the primitive cell, in our DFT code (144 atoms): 15 s on one H200.", "HSE06 electron–phonon couplings with the band edges in our DFT code (143 atoms): 75 s on one H100.", "DD-r²SCAN in our DFT code: both charges' relaxations, the points of both curves, and the searches for lower electronic states (143 atoms): 183 s on one H100.", "DD-r²SCAN relaxation of the perfect supercell, and band edges in the primitive cell, in our DFT code (144 atoms): 14 s on one H200.", "HISS in our DFT code: both charges' relaxations, the points of both curves, and the searches for lower electronic states (143 atoms): 199 s on one H100.", "HISS relaxation of the perfect supercell, and band edges in the primitive cell, in our DFT code (144 atoms): 24 s on one H200.", "r²SCAN in our DFT code: both charges' relaxations, the points of both curves, and the searches for lower electronic states (143 atoms): 612 s on 32 vCPUs (AMD EPYC 9755).", "r²SCAN relaxation of the perfect supercell, and band edges in the primitive cell, in our DFT code (144 atoms): 10 s on 32 vCPUs (AMD EPYC)."]}